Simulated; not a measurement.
{"reaction": "Pd(MeCp)2 → Pd(MeCp) + MeCp", "what": "Loss of MeCp from bis(methylcyclopentadienyl)palladium as a radical, in the gas", "ligands": {"MeCp": "methylcyclopentadienyl"}, "about": "Each species is calculated as one uncharged molecule in vacuum, in its lowest form found, whatever its form in a real solid, liquid or vapour. Molecules are chosen to fill series, and some have never been made.", "series": ["Loss of MeCp from M(MeCp)2 as a radical, in the gas", "Loss of X from PdX2 as a radical, in the gas"], "method": {"program": "The DFT code, in Gaussian basis sets, with all electrons and scalar relativity (X2C).", "structures": "Shapes, conformers and spins were searched with the learned potential OrbMol-v2. The lowest few of each spin were then relaxed in PBE0-D3(BJ), which also gave the harmonic vibrations. That used x2c-TZVPPall on C and H, and the energies' basis on other atoms.", "energies": "Single points on those structures, each with a search for lower electronic states, in x2c-TZVPPall (quadruple zeta from K on) with added diffuse functions, and with no counterpoise correction. Open shells are unrestricted, and so is a singlet where that lowers it. Each species has the spin that is lowest in ωB97M-V, which is the main method. ωB97M(2) is a double hybrid. Its second-order term can fail badly for a partly filled d shell, above all in the first row.", "CCSD(T)": "On restricted Hartree–Fock orbitals, in x2c-TZVPPall, plus MP2's change on going to x2c-QZVPPall with added diffuse functions. Hf to Hg instead have cc-pwCVTZ-PP and cc-pwCVQZ-PP, with core potentials. The valence is correlated, with any shells just under it, and the rest is frozen. It isn't extrapolated to a complete basis.", "thermal_terms": "An ideal gas at 1 bar, of rigid rotors with PBE0-D3(BJ)'s unscaled harmonic vibrations. The entropy of modes under about 100 cm⁻¹ is damped by Grimme's formula. Only one conformer counts, so entropies and free energies of floppy molecules are rough. All the methods share these terms, and the spin–orbit shift.", "charges_and_bond_orders": "Intrinsic charges and spin populations come from the DFT code's own form of intrinsic atomic orbitals, and bond orders are Wiberg–Mayer indices in similar orbitals.", "spin_orbit_coupling": "Its shift is that of self-consistent two-component PBE0, in a triple-zeta basis with spin–orbit core potentials on heavy atoms. A light degenerate radical has its first-order lowering instead, and a free F, Cl or Br atom has its hydride's shift plus that lowering (an atom's from the DFT code's built-in PBE atom)."}, "check_against_measurements": "This reaction counts as unchecked, as the check had too few cases like it. On 30 measured transition metals' bond enthalpies (nearly all to F, Cl or methyl, and none of them to Zr or Hf), ωB97M-V is off by a mean of 18 kJ/mol (4.8%), and passes the marks that were set beforehand.", "check_of_the_search": "Of 139 random reactions that were searched again, with 2.5 times the effort and other random starts, 0 of 263 species and 2 of 32 saddles came out over 4 kJ/mol lower. The largest fall in a barrier was 41 kJ/mol (13%). The reaction enthalpies moved by a mean of 0.1 kJ/mol (0.04%). That leaves out 1 whose repeat hadn't ended.", "doubts": ["Some of these results are doubtful; see the notes after them."], "products_less_reactants": {"enthalpy_at_298_K_kJ_per_mol": {"ωB97M-V": 223.4, "PBE0-D3(BJ)": 239.0, "r²SCAN-D4": 257.0, "ωB97M(2)": 257.4, "CCSD(T)": 260.6}, "agreement": "The 5 values agree on its sign. They span 37 kJ/mol, or 17% of ωB97M-V's.", "its_parts_kJ_per_mol": {"ωB97M-V electronic energy": 236.8, "spin–orbit shift": -0.9, "PBE0-D3(BJ) zero-point energy": -13.6, "heating to 298 K": 1.1}, "PBE0-D3(BJ)_entropy_at_298_K_J_per_mol_K": 201, "ωB97M-V_Gibbs_energy_at_1_bar_kJ_per_mol": {"298 K": 164, "500 K": 122, "700 K": 80}, "D3(BJ)_dispersion's_part_of_PBE0's_value_kJ_per_mol": 18.8}, "the_broken_bond_in_PBE0-D3(BJ)": {"ligand": "MeCp", "binds": "by 5 of its 5 possible donor atoms", "distances_Å": {"Pd–C": [2.358, 2.358, 2.361, 2.361, 2.37]}, "sum_of_those_bonds'_orders": 0.89, "ligand's_intrinsic_charge_e": -0.41, "ligand's_Bader_charge_e": -0.25, "electronic_energy_to_part_the_unrelaxed_fragments_kJ_per_mol": 278, "their_relaxation_afterwards_kJ_per_mol": {"the rest": -6, "the ligand": -19}}, "ceilings_on_the_rate": {"method": "A rough ceiling, as no path was searched: the equilibrium constant, times the rate at which the two products would rejoin if every collision of hard spheres 5 Å across did so, and at most kT/h. A barrier to rejoining, a change of spin or the need to line up makes the real rate lower, perhaps by powers of ten. It's the forward rate alone, in the high-pressure limit, so a small molecule at a reactor's pressure can be far slower, and a surface far faster. The rates aren't checked against measurements, and an error of 10 kJ/mol changes one 8-fold at 300 °C. The methods share their entropies, whose error can be tenfold too, and isn't in the spread.", "200 °C": {"log10_of_the_rate_per_s": {"ωB97M-V": -4.3, "PBE0-D3(BJ)": -6.0, "r²SCAN-D4": -8.0, "ωB97M(2)": -8.1, "CCSD(T)": -8.4}, "spread_across_methods_in_powers_of_ten": 4.1, "in_ωB97M-V": {"set_by": "the products' parting", "ΔH_kJ_per_mol": 222, "log10_of_the_prefactor_of_exp(−ΔH/RT)_per_s": 20.2}}, "300 °C": {"log10_of_the_rate_per_s": {"ωB97M-V": 0.0, "PBE0-D3(BJ)": -1.4, "r²SCAN-D4": -3.1, "ωB97M(2)": -3.1, "CCSD(T)": -3.4}, "spread_across_methods_in_powers_of_ten": 3.4, "in_ωB97M-V": {"set_by": "the products' parting", "ΔH_kJ_per_mol": 221, "log10_of_the_prefactor_of_exp(−ΔH/RT)_per_s": 20.1}}, "400 °C": {"log10_of_the_rate_per_s": {"ωB97M-V": 3.0, "PBE0-D3(BJ)": 1.8, "r²SCAN-D4": 0.4, "ωB97M(2)": 0.4, "CCSD(T)": 0.1}, "spread_across_methods_in_powers_of_ten": 2.9, "in_ωB97M-V": {"set_by": "the products' parting", "ΔH_kJ_per_mol": 220, "log10_of_the_prefactor_of_exp(−ΔH/RT)_per_s": 20.1}}}, "species": [{"species": "Pd(MeCp)2", "name": "bis(methylcyclopentadienyl)palladium", "formula": "C12H14Pd", "spin": "triplet", "⟨S²⟩_in_ωB97M-V": 2.009, "spins_tried": ["singlet", "triplet"], "electronic_energies_of_other_low_spins_over_this_one_kJ_per_mol": {"singlet": {"ωB97M-V": 1.9, "PBE0-D3(BJ)": -0.6, "r²SCAN-D4": 0.1, "ωB97M(2)": -13.6}}, "starts_relaxed": {"by the learned potential": 66, "by DFT, until clearly higher": 7}, "in_PBE0-D3(BJ)": {"bonds_to_the_centre": [{"ligand": "MeCp", "count": 2, "binds": "by 5 of its 5 possible donor atoms", "distances_Å": {"Pd–C": [2.358, 2.358, 2.361, 2.361, 2.37]}, "sum_of_those_bonds'_orders": 0.89, "ligand's_intrinsic_charge_e": -0.41}], "angles_degrees": {"MeCp–Pd–MeCp": [177]}, "centre's_charge_e": {"intrinsic": 0.82, "Bader": 0.5}, "centre's_intrinsic_spin_population": 0.92, "dipole_moment_D": 0.73, "highest_filled_level_eV": -4.43, "orbital_gap_eV": 2.74, "zero_point_energy_kJ_per_mol": 578.8, "entropy_at_298_K_J_per_mol_K": 497, "strongest_harmonic_infrared_bands_[cm⁻¹,km/mol]": [[298, 37], [767, 137], [1048, 40], [3040, 77], [3132, 25]], "atoms_Å": "Pd 0.000 0.000 0.000; C -0.612 -1.541 -1.676; C 0.261 -0.597 -2.278; C -0.067 0.316 -3.408; C 1.524 -0.733 -1.643; C 1.431 -1.756 -0.664; C 0.108 -2.257 -0.685; H -1.649 -1.691 -1.939; H 0.133 -0.163 -4.371; H 0.529 1.229 -3.367; H -1.120 0.600 -3.396; H 2.407 -0.157 -1.876; H 2.229 -2.093 -0.020; H -0.285 -3.043 -0.059; C -1.713 1.265 1.011; C -0.827 2.186 0.392; C -1.166 3.143 -0.699; C 0.425 2.067 1.051; C 0.309 1.089 2.071; C -1.016 0.592 2.047; H -2.748 1.114 0.741; H -1.534 4.089 -0.291; H -0.293 3.368 -1.314; H -1.943 2.742 -1.351; H 1.312 2.637 0.816; H 1.092 0.780 2.746; H -1.424 -0.164 2.700"}}, {"species": "Pd(MeCp)", "name": "(methylcyclopentadienyl)palladium", "formula": "C6H7Pd", "spin": "doublet", "⟨S²⟩_in_ωB97M-V": 0.754, "spins_tried": ["doublet", "quartet"], "starts_relaxed": {"by the learned potential": 30, "by DFT, until clearly higher": 2}, "in_PBE0-D3(BJ)": {"bonds_to_the_centre": [{"ligand": "MeCp", "count": 1, "binds": "by 5 of its 5 possible donor atoms", "distances_Å": {"Pd–C": [2.328, 2.339, 2.348, 2.369, 2.378]}, "sum_of_those_bonds'_orders": 0.99, "ligand's_intrinsic_charge_e": -0.49}], "centre's_charge_e": {"intrinsic": 0.49, "Bader": 0.27}, "centre's_intrinsic_spin_population": 0.52, "dipole_moment_D": 1.33, "highest_filled_level_eV": -4.89, "orbital_gap_eV": 2.57, "zero_point_energy_kJ_per_mol": 284.2, "entropy_at_298_K_J_per_mol_K": 377, "strongest_harmonic_infrared_bands_[cm⁻¹,km/mol]": [[763, 102], [1039, 19], [1043, 20], [1504, 17], [3035, 29]], "atoms_Å": "Pd 0.000 0.000 0.000; C -1.794 -0.543 1.464; C -2.317 -0.102 0.204; C -3.211 -0.889 -0.689; C -1.991 1.283 0.052; C -1.193 1.657 1.142; C -1.073 0.518 2.023; H -1.929 -1.526 1.888; H -3.137 -0.555 -1.724; H -2.976 -1.954 -0.654; H -4.256 -0.776 -0.382; H -2.301 1.914 -0.766; H -0.779 2.636 1.325; H -0.552 0.511 2.968"}}, {"species": "MeCp", "name": "methylcyclopentadienyl radical", "formula": "C6H7", "smiles": "CC1=CC=C[CH]1", "spin": "doublet", "⟨S²⟩_in_ωB97M-V": 0.765}], "notes_on_the_results": {"doubts": ["ωB97M-V's reaction energy is 37 kJ/mol below CCSD(T)'s 274 (both electronic), so the main value is unsure.", "The methods disagree on the spin of Pd(MeCp)2: the singlet is lower in ωB97M(2). Every value is for the triplet."]}, "run_times": ["search over shapes, conformers and spins, with the learned potential OrbMol-v2, 3 runs (13 to 27 atoms): 31 to 221 s each on 4 vCPUs (AMD EPYC, Intel Xeon).", "PBE0-D3(BJ) relaxations and vibrations, in the DFT code (27 atoms): 2,114 s on 16 vCPUs (AMD EPYC).", "single points in four functionals, with PBE0's charges and bond orders, in the DFT code, 2 runs (27 atoms): 338 to 1,416 s each on 16 vCPUs (Intel Xeon).", "PBE0-D3(BJ) relaxations and vibrations, in the DFT code (14 atoms): 290 s on 8 vCPUs (AMD EPYC).", "single points in four functionals, with PBE0's charges and bond orders, in the DFT code (14 atoms): 468 s on 8 vCPUs (AMD EPYC).", "PBE0-D3(BJ) relaxations and vibrations, in the DFT code (13 atoms): 57 s on 4 vCPUs (AMD EPYC).", "single points in four functionals, with PBE0's charges and bond orders, in the DFT code (13 atoms): 67 s on 4 vCPUs (AMD EPYC).", "PBE0 single points without and with spin–orbit coupling, in the DFT code (27 atoms): 397 s on 8 vCPUs (AMD EPYC).", "CCSD(T) in a triple-zeta basis, and MP2 in a quadruple-zeta one, in the DFT code (27 atoms): 221 s on one H200.", "PBE0 single points without and with spin–orbit coupling, in the DFT code, 2 runs (13 to 14 atoms): 19 to 218 s each on 4 vCPUs (AMD EPYC).", "CCSD(T) in a triple-zeta basis, and MP2 in a quadruple-zeta one, in the DFT code, in which at least one calculation stopped for want of memory (14 atoms): 364 s on 16 vCPUs (AMD EPYC).", "CCSD(T) in a triple-zeta basis, and MP2 in a quadruple-zeta one, in the DFT code (14 atoms): 1,923 s on 32 vCPUs (Intel Xeon).", "CCSD(T) in a triple-zeta basis, and MP2 in a quadruple-zeta one, in the DFT code (13 atoms): 118 s on 16 vCPUs (AMD EPYC).", "PBE0-D3(BJ) single points of the two unrelaxed fragments, in the DFT code (14 atoms): 30 s on 8 vCPUs (AMD EPYC)."]}